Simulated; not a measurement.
{"formula": "SmSI", "space_group": "R-3m", "property": "relaxed structure and formation energy", "method": {"name": "r²SCAN+rVV10", "program": "our DFT code", "known_error": "On layered crystals in our tests, it missed measured formation enthalpies by 0.08 eV per atom and volumes by 1.9% on average. Its competing phases and elements may have used any of our builds. Put on one zero, their energies agreed within 0.13 meV per atom in nine of ten, but about one magnetic run in fifty ended in another state."}, "notes": ["The values with spin–orbit coupling rest on a further run, with no atom moved. All the others leave it out. In our tests on six compounds, our DFT code and VASP differed by 0.01 eV per atom on average in the coupling's effect on the formation energy.", "The hull is built from a list of measured and predicted phases of these elements, in the same method. Most of those were relaxed by a learned potential and then loosely by DFT, which in a few left the potential's cell as it was.", "Sm is calculated as trivalent, with its 4f electrons held in the core, so their moment and levels are left out. Its PAW file is pslibrary's, regenerated with an added f projector that was set by agreement with VASP.", "Holding 4f in the core leaves false steps in formation energy from one lanthanide to the next. The energy above the hull mostly cancels these steps. A frozen 4f shell overstates the lanthanides' contraction. In our r²SCAN tests against measured cells, insulators' volumes were typically 2% too large with Pr or Nd and 1 to 2% too small with Dy to Tm, against 0.5% too large with Y, La or Lu. Sm's empty 4f level may really lie below the conduction band, and narrow the gap.", "The gap in r²SCAN+rVV10 is usually too narrow, unless a real 4f level lies inside it.", "With spin–orbit coupling a gap in r²SCAN+rVV10 is usually too narrow, so it needn't be nearer the real one than the gap without.", "Its values with spin–orbit coupling are our DFT code's without it, plus the changes that VASP finds in r²SCAN, since our DFT code can't add it with our PAW files that hold 4f electrons in the core."], "values": {"formation_energy_eV_per_atom": -2.087, "energy_above_hull_meV_per_atom": 0, "band_gap_eV": 2.68, "gap_is_direct": false, "least_direct_gap_eV": 3.02, "density_g_per_cm3": 5.25, "volume_Å3_per_atom": 32.64, "magnetic_order_without_4f_moments": "none", "formation_energy_with_spin_orbit_eV_per_atom": -2.072, "band_gap_with_spin_orbit_eV": 2.58, "least_direct_gap_with_spin_orbit_eV": 2.91, "dimensions_of_bonding": 2, "is_polar": false, "nearest_neighbours_Å": {"Sm–S": 2.74, "Sm–I": 3.3}, "neighbours": {"Sm": "4 S (3 at 2.74 and 1 at 2.83 Å) and 3 I at 3.30 Å", "S": "4 Sm (3 at 2.74 and 1 at 2.83 Å)", "I": "3 Sm at 3.30 Å"}, "lowest_mixture_of_other_formulas": [{"formula": "Sm2S3", "space_group": "Pnma", "share_of_atoms": 0.556, "formation_energy_eV_per_atom": -2.435, "structure_is_from": "the Materials Project"}, {"formula": "SmI3", "space_group": "Cmcm", "share_of_atoms": 0.444, "formation_energy_eV_per_atom": -1.639, "structure_is_by_analogy": true}], "energy_above_that_mixture_meV_per_atom": -6}, "measured": ["Measured at an unlisted temperature: a = 4.540 Å and c = 32.690 Å (Savigny et al., Acta Crystallographica B 29, 345, 1973; COD 2107154). The relaxed volume is 0.7% larger. In the measured cell, the relaxed fractional coordinates put every atom within 0.02 Å of its measured place.", "Measured: density 5.28 g/cm³ (rhombohedral, X-ray density).", "Measured: density 5.27 g/cm³ (rhombohedral, X-ray density).", "Measured: density 5.25 g/cm³ (rhombohedral, direct density measurement).", "Measured: volume 32.42 Å³/atom (diffraction)."], "structure": {"cell": {"a": 4.552, "c": 32.735}, "sites": [["Sm", "6c", 0, 0, 0.1119], ["S", "6c", 0, 0, 0.1982], ["I", "6c", 0, 0, 0.3842]], "relaxed_in": "r²SCAN+rVV10", "before_relaxation": {"source": "a measured one from the Crystallography Open Database", "space_group": "R-3m", "cell": {"a": 4.54, "c": 32.69}, "sites": [["Sm", "6c", 0, 0, 0.1115], ["S", "6c", 0, 0, 0.1983], ["I", "6c", 0, 0, 0.3841]]}}, "notes_on_the_results": {"notes": ["DFT reaches this structure both by itself and after a learned potential has taken the relaxation's first steps. No distortion of lower symmetry was looked for, except any that an order of spins or orbitals brings, so the crystal may be unstable against one.", "Through its 4 S and 3 I, Sm shares edges with 9 Sm.", "The strongest bonds, judged by their lengths, form layers, and the shortest contact between those is I–I at 4.24 Å.", "The formation energy is relative to rhombohedral Sm, orthorhombic S₈ and solid I₂.", "Another structure of this formula, one built by analogy with a form of NdSI, in space group Pbca, lies 11 meV per atom above the crystal.", "No moments survive from a start with parallel spins.", "The band gap is indirect, from Γ to a point near k = (0.33, 0.33, 0). The least direct gap lies at Γ. Here k is in the reciprocal axes of the conventional cell.", "In VASP's r²SCAN, the gap with spin–orbit coupling is 2.61 eV, against 2.72 eV without it. Its band edges weren't searched for again with spin–orbit coupling, so its gap with that may be too wide."]}, "run_times": {"relaxation_and_ground_state": ["Our DFT code, r²SCAN+rVV10 single point, 2 runs (6 atoms, 50 k-points, spin-polarised): 8 s each on 4 vCPUs (AMD EPYC).", "Our DFT code, r²SCAN+rVV10 relaxation, 3 runs (6 atoms): from 7 s (49 k-points, 5 steps) to 12 s (50 k-points, 8 steps) on 4 vCPUs (AMD EPYC), summing to 27 s.", "Our DFT code, r²SCAN+rVV10 relaxation (6 atoms, 242 k-points, 2 steps): 6 s on 16 vCPUs (Intel Xeon).", "Our DFT code, r²SCAN+rVV10 single point with band energies, 2 runs (6 atoms, 50 k-points): 6 s (bands at 14 k-points) and 12 s (bands at 57 k-points) on 4 vCPUs (AMD EPYC)."]}}